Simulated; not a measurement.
{"formula": "PbYbBr4", "space_group": "P2/m", "property": "refractive index and optical absorption", "method": {"name": "r²SCAN+rVV10 by independent particles, moved to HSE06's gap, without excitons, local fields, phonons or spin–orbit coupling", "program": "dft", "known_error": "We have no test on compounds of ytterbium, and in our tests on 54 other crystals with direct gaps over 1.2 eV, it missed the refractive index measured below the gap by 3% on average."}, "notes": ["The onsets share the error of HSE06's gap. In our tests on two compounds of divalent ytterbium, HSE06's gap without spin–orbit coupling was 0.3 and 0.85 eV narrower than the measured one.", "HSE06 puts ytterbium's filled 4f levels too high, so a gap that starts from them is too narrow, and far too narrow with the coupling.", "Coordinates of k are in the reciprocal axes of the conventional cell.", "The remaining notes are on the crystal's structure and ground state.", "r²SCAN binds trivalent Yb too weakly, by about 0.6 eV for each Yb atom beyond its usual error, and divalent YbCl₂ by 0.4, in our tests against measurement.", "r²SCAN puts ytterbium's filled 4f states too high, so the real gap may be much wider than r²SCAN's.", "With spin–orbit coupling a gap in r²SCAN+rVV10 is usually too narrow, so it needn't be nearer the real one than the gap without."], "caution": "Some of these results are doubtful; see the notes after them.", "values": {"refractive_index_at_long_wavelengths": 2.0, "electronic_permittivity": 4.0, "refractive_index_at_589_nm": 2.12, "refractive_index_at_589_nm_by_polarisation": {"nearly perpendicular to the bc plane": 1.98, "along b": 2.15, "at 5° from c": 2.22}, "birefringence_at_long_wavelengths": 0.15, "birefringence_at_589_nm": 0.239, "abbe_number": null, "onset_of_direct_absorption_at_1_per_μm_eV": 2.38, "onset_above_band_gap_eV": 0.11, "onset_of_direct_absorption_at_10_per_μm_eV": 2.99, "direct_absorption_at_589_nm_per_μm": 0, "efficiency_of_an_ideal_solar_cell_0.5_μm_thick_by_direct_absorption_percent": 14.8}, "structure": {"cell": {"a": 6.272, "b": 4.252, "c": 7.491, "beta": 90.73}, "sites": [["Pb", "1a", 0, 0, 0], ["Yb", "1f", 0, 0.5, 0.5], ["Br", "2m", 0.253, 0, 0.3484], ["Br", "2n", 0.2649, 0.5, 0.8175]], "relaxed_in": "r²SCAN+rVV10", "starting_structure": "a calculated one from the Open Quantum Materials Database"}, "ground_state": {"method": "r²SCAN+rVV10", "program": "dft", "energy_above_hull_meV_per_atom": 41, "magnetic_order": "none"}, "notes_on_the_results": {"notes": ["The shift to HSE06's gap, of 1.89 eV, is probably set by d or f levels. It would then be false for the other transitions, and this spectrum far from the real one.", "Every transition is moved up by 1.89 eV, which makes the least direct gap 2.28 eV, as in HSE06. That is also its band gap, to within 0.02 eV.", "The transition across r²SCAN+rVV10's least direct gap, at a point near k = (0.33, 0, 0), is forbidden or nearly so: its Kane energy 2|p|²/m is under 0.01 eV. No transition at that point up to 3.0 eV higher has a mean Kane energy of 1 eV.", "Some polarisation reaches 1 per μm at 2.31 eV, and at 2.42 eV all of them do, a spread of 0.11 eV. The first polarisation lies at 21° from a and the last at 42° from c, 70° apart.", "Up to 9 eV, the mean ε₂, smoothed by 0.1 eV, has peaks of 1.3 at 3.0 eV, 0.64 at 3.8 eV, 0.70 at 4.5 eV and 8.9 at 7.3 eV.", "The mean index rises by 0.1684 from 656 to 486 nm, for an Abbe number of 6.7, which doesn't count, since the crystal absorbs at or near those wavelengths.", "The mean indices, the absorption, its onsets and the efficiency are from n and k averaged over the three principal polarisations, whose permittivities are the eigenvalues of the complex tensor. The electronic permittivity is the mean of those eigenvalues in the static limit, and so needn't be the mean index squared.", "Sunlight (AM1.5G) offers 9.4 mA/cm² above the band gap of 2.27 eV, of which a film 500 nm thick on a mirror, with no reflection at its front, absorbs 8.2. With only the radiative loss of a perfect absorber with that gap, a film's efficiency would be 14.8%. That is as uncertain as the absorption near the edge.", "The shift exceeds the gap that it corrects, so the strength of the absorption near the edge is uncertain. Local fields would lower the index and the absorption most for light polarised perpendicular to its layers. In our tests on four layered semiconductors, that index less the one within the layers was 0.2 to 0.6 too high, so a large birefringence may be half the real one, and a small one many times too small or of the wrong sign. If p, d or f levels of Pb form a band edge, spin–orbit coupling mixes them, which can brighten a weak or forbidden transition, though not one that parity forbids, and can shrink the spread between polarisations. r²SCAN+rVV10 misplaces the f levels of Yb, so the transitions from or to them are unreliable.", "Spin–orbit coupling, which is left out, narrows the least direct gap by 1.12 eV, and may move the onsets by as much. The absorption at 589 nm could then be much stronger. A solar cell's efficiency could be far from this one."]}, "run_times": {"this_property": ["HSE06 single point with band energies (6 atoms, 105 k-points, bands at 10 k-points): 3.0 min on 16 vCPUs (Intel Xeon).", "r²SCAN+rVV10 single point with independent-particle optics (6 atoms, 168 k-points, 84-point k-mesh for the optics, 73 bands, k·p interpolation between the k-points): 62 s on 4 vCPUs (Intel Xeon).", "r²SCAN+rVV10 single point with independent-particle optics (6 atoms, 168 k-points, 1 k-point for the optics, 14 empty bands): 46 s on 4 vCPUs (Intel Xeon).", "Together these used 55 vCPU-minutes."]}}